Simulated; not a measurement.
{"formula": "HfO2", "space_group": "Pbca", "property": "Raman spectrum", "method": {"name": "harmonic modes at Γ, from force constants, Born charges and Raman tensors by perturbation theory in r²SCAN, with Placzek's formula for a powder's areas at 532 nm and 300 K, off resonance", "program": "The DFT code, with our own scripts for the modes, their symmetries and their areas", "known_error": "In our tests on 40 insulators, half of 110 measured Raman lines were met within 1.4%, and nine in ten within 7%; the line of largest area was the one that is measured strongest in 8 of 10 crystals (whose spectra we took from memory), and no efficiency was set against a measured one."}, "notes": ["Strongest means of largest area. Widths aren't calculated, and a narrow line may stand taller.", "Only a few kinds of bond are examined in naming a mode's motion, so it may also stretch others.", "The values leave out spin–orbit coupling.", "The remaining notes are on the crystal's structure and ground state.", "A crystal with this formula and space group has been made, but this one began from another, predicted structure, and needn't have the same arrangement of atoms.", "The gap in r²SCAN is typically 20 to 30% too narrow, by our tests."], "values": {"lines_allowed_by_symmetry": 36, "strongest_line_cm-1": 509, "strongest_line_percent_of_area": 15, "strongest_line_efficiency_1e-9_per_cm_per_sr": 70, "total_efficiency_1e-9_per_cm_per_sr": 480, "lines": [{"frequency_cm-1": 81, "symmetry": "Ag", "area_percent_of_strongest": 53, "kinetic_energy_and_motion": "Hf 88%"}, {"frequency_cm-1": 102, "symmetry": "B1g", "area_percent_of_strongest": "<1", "kinetic_energy_and_motion": "Hf 94%"}, {"frequency_cm-1": 112, "symmetry": "B3g", "area_percent_of_strongest": "<1", "kinetic_energy_and_motion": "O 79%, Hf 21%"}, {"frequency_cm-1": 118, "symmetry": "Ag", "area_percent_of_strongest": 31, "kinetic_energy_and_motion": "O 97%"}, {"frequency_cm-1": 125, "symmetry": "B2g", "area_percent_of_strongest": 2, "kinetic_energy_and_motion": "Hf 99%"}, {"frequency_cm-1": 131, "symmetry": "Ag", "area_percent_of_strongest": 35, "kinetic_energy_and_motion": "Hf 98%"}, {"frequency_cm-1": 137, "symmetry": "B3g", "area_percent_of_strongest": 6, "kinetic_energy_and_motion": "Hf 78%, O 22%"}, {"frequency_cm-1": 141, "symmetry": "B2g", "area_percent_of_strongest": 4, "kinetic_energy_and_motion": "Hf 99%"}, {"frequency_cm-1": 150, "symmetry": "B1g", "area_percent_of_strongest": 18, "kinetic_energy_and_motion": "Hf 96%"}, {"frequency_cm-1": 200, "symmetry": "B2g", "area_percent_of_strongest": 14, "kinetic_energy_and_motion": "Hf 100%"}, {"frequency_cm-1": 207, "symmetry": "B3g", "area_percent_of_strongest": "<1", "kinetic_energy_and_motion": "Hf 91%"}, {"frequency_cm-1": 214, "symmetry": "B3g", "area_percent_of_strongest": "<1", "kinetic_energy_and_motion": "Hf 98%"}, {"frequency_cm-1": 244, "symmetry": "B1g", "area_percent_of_strongest": 4, "kinetic_energy_and_motion": "Hf 97%"}, {"frequency_cm-1": 260, "symmetry": "Ag", "area_percent_of_strongest": 25, "kinetic_energy_and_motion": "Hf 90%"}, {"frequency_cm-1": 272, "symmetry": "Ag", "area_percent_of_strongest": 3, "kinetic_energy_and_motion": "O 88%; stretches Hf–O"}, {"frequency_cm-1": 293, "symmetry": "B1g", "area_percent_of_strongest": 17, "kinetic_energy_and_motion": "O 92%"}, {"frequency_cm-1": 308, "symmetry": "B3g", "area_percent_of_strongest": 9, "kinetic_energy_and_motion": "O 98%; stretches Hf–O"}, {"frequency_cm-1": 336, "symmetry": "B2g", "area_percent_of_strongest": 14, "kinetic_energy_and_motion": "O 99%"}, {"frequency_cm-1": 347, "symmetry": "B1g", "area_percent_of_strongest": "<1", "kinetic_energy_and_motion": "O 97%"}, {"frequency_cm-1": 366, "symmetry": "Ag", "area_percent_of_strongest": 29, "kinetic_energy_and_motion": "O 93%; stretches Hf–O"}, {"frequency_cm-1": 392, "symmetry": "B2g", "area_percent_of_strongest": 12, "kinetic_energy_and_motion": "O 100%"}, {"frequency_cm-1": 394, "symmetry": "Ag", "area_percent_of_strongest": 35, "kinetic_energy_and_motion": "O 99%; stretches Hf–O"}, {"frequency_cm-1": 426, "symmetry": "B1g", "area_percent_of_strongest": 36, "kinetic_energy_and_motion": "O 99%; stretches Hf–O"}, {"frequency_cm-1": 475, "symmetry": "B3g", "area_percent_of_strongest": 26, "kinetic_energy_and_motion": "O 98%; stretches Hf–O"}, {"frequency_cm-1": 509, "symmetry": "Ag", "area_percent_of_strongest": 100, "kinetic_energy_and_motion": "O 100%; stretches Hf–O"}, {"frequency_cm-1": 533, "symmetry": "B1g", "area_percent_of_strongest": 23, "kinetic_energy_and_motion": "O 100%; stretches Hf–O"}, {"frequency_cm-1": 534, "symmetry": "B2g", "area_percent_of_strongest": 15, "kinetic_energy_and_motion": "O 100%; stretches Hf–O"}, {"frequency_cm-1": 543, "symmetry": "B2g", "area_percent_of_strongest": 15, "kinetic_energy_and_motion": "O 100%; stretches Hf–O"}, {"frequency_cm-1": 558, "symmetry": "B3g", "area_percent_of_strongest": 36, "kinetic_energy_and_motion": "O 99%; stretches Hf–O"}, {"frequency_cm-1": 579, "symmetry": "B1g", "area_percent_of_strongest": 13, "kinetic_energy_and_motion": "O 100%; stretches Hf–O"}, {"frequency_cm-1": 602, "symmetry": "B3g", "area_percent_of_strongest": 5, "kinetic_energy_and_motion": "O 93%; stretches Hf–O"}, {"frequency_cm-1": 620, "symmetry": "B2g", "area_percent_of_strongest": 28, "kinetic_energy_and_motion": "O 100%; stretches Hf–O"}, {"frequency_cm-1": 649, "symmetry": "Ag", "area_percent_of_strongest": 40, "kinetic_energy_and_motion": "O 99%; stretches Hf–O"}, {"frequency_cm-1": 659, "symmetry": "B3g", "area_percent_of_strongest": 32, "kinetic_energy_and_motion": "O 99%; stretches Hf–O"}, {"frequency_cm-1": 768, "symmetry": "B2g", "area_percent_of_strongest": 1, "kinetic_energy_and_motion": "O 100%; stretches Hf–O"}, {"frequency_cm-1": 780, "symmetry": "B1g", "area_percent_of_strongest": 4, "kinetic_energy_and_motion": "O 100%; stretches Hf–O"}], "optical_modes_by_where_symmetry_allows_them": {"Raman": "9Ag + 9B1g + 9B2g + 9B3g", "infrared": "8B1u + 8B2u + 8B3u", "neither Raman nor infrared": "9Au"}, "mean_electronic_permittivity": 4.56}, "measured": ["Measured on HfO2 (phase not stated): electronic permittivity 4 (refractive index squared).", "Measured on HfO2 (phase not stated): electronic permittivity 4 (from refractive index squared)."], "structure": {"cell": {"a": 5.162, "b": 5.293, "c": 10.143}, "sites": [["Hf", "8c", 0.041, 0.1575, 0.138], ["O", "8c", 0.1716, 0.6642, 0.5329], ["O", "8c", 0.2471, 0.5878, 0.7761]], "relaxed_in": "r²SCAN", "starting_structure": "a calculated one from the Materials Project"}, "ground_state": {"method": "r²SCAN", "program": "dft", "energy_above_hull_meV_per_atom": 10, "magnetic_order": "none"}, "notes_on_the_results": {"notes": ["In the vibration at 509 cm⁻¹, with the largest move of an atom taken as 0.1 Å, the first-order changes of length include −0.05 to +0.10 Å for Hf–O (2.05 to 2.23 Å long, and changing most at 2.12).", "For the three strongest lines, the sites with at least 15% of the kinetic energy are: O1 (69%) and O2 (31%) in the Ag line at 509 cm⁻¹; Hf (88%) in the Ag line at 81 cm⁻¹; O1 (93%) in the Ag line at 649 cm⁻¹. An element's sites are numbered in the structure's order.", "A separate calculation of its harmonic spectrum, by frozen waves, found no imaginary mode at its own wavevectors.", "The remaining notes are on the crystal's structure and ground state.", "The crystal lies 10 meV per atom above another structure of this formula, a measured one (COD 1528988) in space group P2_1/c."]}, "run_times": {"this_property": ["r²SCAN DFPT Γ-point phonons, permittivity and Born charges with their ground state (24 atoms, 36 k-points, further k-points of its own for the field's response): 1.9 min on 16 vCPUs (AMD EPYC).", "r²SCAN DFPT Raman tensors and χ⁽²⁾ with their ground state (24 atoms, 18 k-points, 32-point k-mesh for the density and further k-points of its own for the field's response): 62 s on 16 vCPUs (AMD EPYC).", "Together these used 47 vCPU-minutes."]}}